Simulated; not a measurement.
{"material": "perovskite SrZrO₃ with 1 Mg for Zr and 1 W for Zr in 8 formula units, in the lowest arrangement found, stress-free", "wanted": "its permittivity, soft modes and gap, as a capacitor's dielectric", "series": ["perovskite SrMO₃ with 1 Mg for M and 1 W for M in 8 formula units, in the lowest arrangement found, stress-free: M changes", "perovskite SrZrO₃ with 1 Mg for Zr in 8 formula units, made neutral, in the lowest arrangement found, stress-free: what makes it neutral changes", "perovskite AZrO₃ with 1 Mg for Zr and 1 W for Zr in 8 formula units, in the lowest arrangement found, stress-free: A changes"], "method": "Plane-wave PAW DFT in VASP 6.6.1 (a patched build, r10 and r13), at 0 K and without spin, in a neutral periodic cell, Sr₈Zr₆MgWO₂₄. It has a cutoff of 600 eV, mostly the GW potentials, a correction for Pulay stress, and 8 k-points, moved a quarter of a step off Γ. The learned potential PET-MAD relaxed all 3 distinct arrangements of the added and missing atoms. It then searched for distortions from 40 shaken starts, and PBEsol relaxed its lowest 3 minima and went on from the lowest. As the cell repeats, its added W and Mg atoms form endless rows of sites under 4 Å apart. Each functional relaxed the atoms and the lattice itself, and went on downhill wherever a vibration at Γ was unstable, alone or with a strain, whose stiffness was taken from the learned potential. So only distortions with this cell's period were tried. Force constants are by central differences: along all 117 directions in PBEsol, and along the soft and polar ones (21 in r²SCAN+rVV10 and 24 in the LDA) in the others, with PBEsol's between the rest. Optical permittivities and Born charges are by perturbation theory, which VASP doesn't have for meta-GGAs. So each permittivity that is labelled r²SCAN+rVV10 has that functional's structure and forces, but PBEsol's optical part and Born charges on that structure. For fields of 1 MV/cm, the atoms are relaxed at fixed strain under the field's forces on their zero-field Born charges, with the symmetry that the field leaves. Gaps are on a finer mesh through Γ. A hybrid's is for the r²SCAN+rVV10 structure, as PBEsol's gap there plus the hybrid's change from it on a coarse mesh. The dielectric-dependent hybrid is PBE0 with its share of exact exchange set to 1 over PBEsol's mean optical permittivity there. In PBEsol the force constants and the relaxations in a field have a real-space grid twice as fine as the structure's, since the force on Zr is sensitive to it.", "definitions": "Permittivities are relative and at fixed strain, for one domain with classical ions at 0 K, and have no part from moving walls, hopping defects or carriers. a, b and c are the conventional axes of the ideal perovskite structure, as this cell deforms them. Where it shears them, values along a, b and c are along the three perpendicular directions that lie nearest to them. A mean is a third of the trace. A numerical range is for every force constant being 0.1 eV/Å² stiffer or softer, and a permittivity is given as over a value where a direction that carries a dipole is too flat to resolve. The permittivity between two fields is the change in electric displacement over the change in field, each applied to the relaxed cell. An axis's soft mode is the lowest transverse vibration that gives at least a tenth of the ions' permittivity along it, or else the one that gives most. Where several give about a tenth, a slight change in the forces can change which that is. A negative frequency is an imaginary one. A polar distortion is one that allows a polarisation which the ions on their ideal sites wouldn't, and may be only a dopant's off-centring. Shifts are from the nearest ideal sites, less the anions' mean shift. Their polarisation has no part from the electrons, and includes that of the atoms that move around a dopant or vacancy, which isn't ferroelectricity. Space groups hold within 0.012 Å, and coordinations are Hoppe's effective ones. A cell's framework is the bonds of the cations on Zr's sites, up to 1.3 times each one's mean length. The cell counts as its phase while it keeps most of the ideal framework's bonds, gains few others, and keeps roughly its shape, so it may be tilted, distorted, or rebuilt around a dopant.", "known_errors": ["Against measurements, where the first method is judged by marks that were set beforehand. In these checks alone, a cell with any polar distortion counts as having a 1/ε of 0, since none of the measured crystals is ferroelectric.", "1/ε of zirconates, hafnates, scandates and like perovskites at room temperature, in r²SCAN+rVV10, PBEsol and the LDA: 22 values are off by a mean 10%, 13% and 11%, or with signs −2.5%, −8% and −2.3% (mark 20%). That passes.", "1/ε between undoped oxides or their axes, in r²SCAN+rVV10, PBEsol and the LDA: 20 changes are off by 23%, 24% and 26% of their mean size (mark 50%); the sign is right in 20, 20 and 20 of 20 (mark 80%). That passes. Scored again afterwards, with each polar cell's own permittivity: 20 changes are off by 24%, 26% and 26% of their mean size; the sign is right in 20, 19 and 20 of 20.", "1/ε with doping or alloying, in rutile, perovskites and MgO, where Al in rutile has only a sign, in r²SCAN+rVV10, PBEsol and the LDA: 7 changes are off by 132%, 122% and 136% of their mean size (mark 50%); the sign is right in 8, 5 and 7 of 10 (mark 80%). That misses. Scored again afterwards, with each polar cell's own permittivity: 7 changes are off by 62%, 72% and 63% of their mean size; the sign is right in 8, 6 and 7 of 10.", "The permittivity in a field has no check against measurements for such oxides.", "Undoped oxides' soft modes at room temperature, in r²SCAN+rVV10, PBEsol and the LDA: 11 values are off by a mean 17%, 27% and 15%, or with signs −14%, −27% and −9% (mark 15%). That misses.", "Undoped oxides' lattice constants at room temperature, in r²SCAN+rVV10, PBEsol and the LDA: 12 values are off by a mean 0.2%, 0.3% and 1.2%, or with signs −0.2%, −0.3% and −1.2% (mark 0.5%). That passes.", "Undoped oxides' optical permittivity, which for the first method is PBEsol's on its structure, in r²SCAN+rVV10, PBEsol and the LDA: 7 values are off by a mean 15%, 16% and 15%, or with signs 15%, 16% and 15% (mark 10%). That misses.", "Undoped oxides' gaps, mostly optical ones, in HSE06, the dielectric-dependent hybrid, r²SCAN+rVV10, PBEsol and the LDA: 18 values are off by a mean 8%, 6%, 29%, 42% and 40%, or with signs −2.6%, 3.0%, −29%, −42% and −40% (mark 10%); 11 changes are off by 38%, 20%, 38%, 48% and 43% of their mean size (mark 50%); the sign is right in 10, 11, 10, 9 and 10 of 11 (mark 80%). That passes.", "A ferroelectric cell's permittivity is that of one frozen domain. So a dopant or strain that makes it more polar can lower it here, and yet raise it at room temperature, by bringing the Curie point nearer. No such permittivity has a check against measurements.", "A finer k-mesh moved a soft mode's force constant by up to 0.1 eV/Å² in rutile, anatase and SrTiO₃, which is about 3% of a permittivity of 100, and 30% of one of 1,000. Equivalent axes can differ by as much. Four cases were repeated whole on finer meshes, which moved their gaps by under 1%.", "In the first 63 repeats in Quantum ESPRESSO, with other potentials, PBEsol's 1/ε differed by a median 3%. Soft crystals differed more: KTaO₃'s permittivity was about 330 here and 2,500 there, and BaO's 109 and 75.", "A doped cell is one arrangement, and not an average over them. So the arrangement, and the cell's shape, can decide the sign of a change, and of a trend with the share.", "The learned potential slightly favours polar forms. Of the first 135 cells that were searched again from another seed, two ended lower, by 1 and 4 meV per formula unit. "], "static_permittivity_along_a_b_c": {"r²SCAN+rVV10": [45.5, 35.2, 48.0], "PBEsol": [50.2, 38.4, 52.7], "LDA": [38.6, 34.3, 41.8]}, "mean_static_permittivity": {"r²SCAN+rVV10": 42.9, "PBEsol": 47.1, "LDA": 38.3}, "principal_static_permittivities": {"r²SCAN+rVV10": [33.3, 41.2, 54.2], "PBEsol": [36.5, 46.5, 58.2], "LDA": [32.3, 36.6, 45.8]}, "optical_permittivity_along_a_b_c": {"PBEsol on the r²SCAN+rVV10 structure": [4.7, 4.67, 4.68], "PBEsol": [4.7, 4.67, 4.68], "LDA": [4.71, 4.68, 4.69]}, "along c (the most polarisable axis in PBEsol)": {"static_permittivity's_numerical_range": {"r²SCAN+rVV10": [46.0, 50.4], "PBEsol": [50.1, 55.6], "LDA": [40.3, 43.5]}, "permittivity_between_fields_of_±1_MV_per_cm": {"r²SCAN+rVV10": 46.8, "PBEsol": 50.6, "LDA": 40.9}, "polarisation_gained_in_each_field_uC_per_cm2": {"r²SCAN+rVV10": [4.06, 4.06], "PBEsol": [4.39, 4.39], "LDA": [3.53, 3.53]}, "energy_stored_in_each_field_J_per_cm3": {"r²SCAN+rVV10": [1.99, 1.99], "PBEsol": [2.15, 2.15], "LDA": [1.72, 1.72]}}, "soft_mode_along_a_b_c_per_cm": {"r²SCAN+rVV10": [89, 86, 86], "PBEsol": [84, 131, 78], "LDA": [93, 139, 88]}, "its_share_of_the_ions'_permittivity": {"r²SCAN+rVV10": [0.19, 0.11, 0.21], "PBEsol": [0.16, 0.1, 0.16], "LDA": [0.15, 0.15, 0.2]}, "the_cell's_lowest_and_highest_optical_vibration_per_cm": {"PBEsol": [66, 818]}, "gap_eV": {"r²SCAN+rVV10": 2.58, "PBEsol": 2.26, "LDA": 2.22, "HSE06": 3.59, "dielectric-dependent hybrid": 4.05}, "dielectric-dependent_hybrid's_share_of_exact_exchange": 0.214, "space_group": {"r²SCAN+rVV10": "P-1", "PBEsol": "P-1", "LDA": "P-1"}, "a_b_c_A": {"r²SCAN+rVV10": [4.068, 4.074, 4.064], "PBEsol": [4.06, 4.067, 4.057], "LDA": [4.026, 4.029, 4.021]}, "angles_deg": {"r²SCAN+rVV10": [90.0, 90.2, 90.1], "PBEsol": [90.0, 90.4, 90.1], "LDA": [90.0, 90.4, 90.1]}, "volume_per_formula_unit_A3": {"r²SCAN+rVV10": 67.35, "PBEsol": 66.99, "LDA": 65.22}, "mean_polar_shift_of_Zr_along_a_b_c_A": {"r²SCAN+rVV10": [0.0, 0.0, 0.0], "PBEsol": [0.0, 0.0, 0.0], "LDA": [0.0, 0.0, 0.0]}, "mean_angle_at_the_anions_that_join_octahedra_deg": {"r²SCAN+rVV10": 157.9, "PBEsol": 156.9, "LDA": 156.1}, "what_explains_them_in_r²SCAN+rVV10": {"by_element": {"Sr": {"mean_bond_A": 2.684, "shortest_bond_A": 2.479, "coordination": 8.2, "largest_shift_A": 0.25, "mean_PBEsol_born_charge_along_a_b_c_e": [2.54, 2.51, 2.52]}, "Zr": {"mean_bond_A": 2.09, "shortest_bond_A": 2.053, "coordination": 6.0, "largest_shift_A": 0.0, "mean_PBEsol_born_charge_along_a_b_c_e": [5.84, 5.95, 5.85]}, "W": {"mean_bond_A": 1.927, "shortest_bond_A": 1.89, "coordination": 6.0, "largest_shift_A": 0.0, "mean_PBEsol_born_charge_along_a_b_c_e": [8.29, 6.45, 8.15]}, "Mg": {"mean_bond_A": 2.09, "shortest_bond_A": 2.051, "coordination": 5.7, "largest_shift_A": 0.0, "mean_PBEsol_born_charge_along_a_b_c_e": [2.46, 2.75, 2.44]}, "O": {"largest_shift_A": 0.52, "mean_PBEsol_born_charge_along_a_b_c_e": [-2.75, -2.71, -2.74]}}, "framework's_bonds": {"ideal": 48, "lost": 0, "new": 0}, "valence_edge": {"over_the_mean_potential_at_the_oxygen_cores_eV": 121.95, "elements'_shares": {"O": 0.93, "Sr": 0.05}}, "conduction_edge": {"over_the_mean_potential_at_the_oxygen_cores_eV": 124.53, "elements'_shares": {"W": 0.62, "O": 0.2, "Zr": 0.17}}}, "changes": {"from": "perovskite SrZrO₃, stress-free", "1000 over the mean static permittivity": {"r²SCAN+rVV10": -5.8, "PBEsol": -5.6, "LDA": -4.4, "methods_agree_on_the_sign": "yes"}, "the permittivity between fields of ±1 MV/cm along the most polarisable axis": {"r²SCAN+rVV10": 10.9, "PBEsol": 11.2, "LDA": 5.8, "methods_agree_on_the_sign": "yes"}, "the gap, in eV": {"r²SCAN+rVV10": -1.72, "PBEsol": -1.5, "LDA": -1.58, "HSE06": -1.76, "dielectric-dependent hybrid": -1.72, "methods_agree_on_the_sign": "yes"}}, "second_code": {"method": "PBEsol in Quantum ESPRESSO 7.5, with PseudoDojo's norm-conserving potentials at 100 Ry, on VASP's PBEsol structure and k-points. It has its own optical permittivity, Born charges and forces, with the ions free only along VASP's responses to fields. A negative inverse means that this structure is unstable there.", "1000_over_each_principal_static_permittivity": {"VASP": [17.2, 21.5, 27.4], "Quantum ESPRESSO": [16.4, 20.7, 26.9]}, "mean_optical_permittivity": {"VASP": 4.68, "Quantum ESPRESSO": 4.66}, "its_pressure_less_VASP's_GPa": -0.4}, "r²SCAN+rVV10_structure": {"cell_A": [[8.135, -0.005, -0.016], [-0.005, 8.149, 0.002], [-0.016, 0.002, 8.127]], "fractional_positions": {"Sr": "0.9879 0.9887 0.0042; 0.0012 0.9844 0.5202; 0.0205 0.5149 0.9831; 0.0163 0.5113 0.4903; 0.4837 0.9887 0.0097; 0.4795 0.9851 0.5169; 0.4988 0.5156 0.9798; 0.5121 0.5113 0.4958", "Zr": "0.2500 0.2500 0.2500; 0.2500 0.7500 0.2500; 0.7500 0.2500 0.2500; 0.7500 0.2500 0.7500; 0.7500 0.7500 0.2500; 0.7500 0.7500 0.7500", "W": "0.2500 0.2500 0.7500", "Mg": "0.2500 0.7500 0.7500", "O": "0.2814 0.2774 0.9861; 0.0024 0.2983 0.2164; 0.2113 0.0034 0.2154; 0.2186 0.2226 0.5139; 0.0137 0.2253 0.7811; 0.2754 0.0205 0.7717; 0.2773 0.7232 0.9996; 0.9991 0.7042 0.2210; 0.2887 0.4966 0.2846; 0.2227 0.7768 0.5004; 0.0005 0.7739 0.7770; 0.2246 0.4795 0.7283; 0.7194 0.2000 0.9975; 0.4976 0.2017 0.2836; 0.8048 0.0005 0.2839; 0.7806 0.3000 0.5025; 0.4863 0.2747 0.7189; 0.7330 0.0034 0.6985; 0.7219 0.7960 0.0009; 0.5009 0.7958 0.2790; 0.6952 0.4995 0.2161; 0.7781 0.7040 0.4991; 0.4995 0.7261 0.7230; 0.7670 0.4966 0.8015"}}, "run_times": ["a search with the learned potential PET-MAD (40 atoms): 146 s on 16 vCPUs (Intel Xeon).", "PBEsol permittivity and Born charges by perturbation theory in Quantum ESPRESSO (40 atoms): 3,922 s on 32 vCPUs (AMD EPYC).", "PBEsol forces on displaced atoms in Quantum ESPRESSO, 3 runs (40 atoms): 462 to 500 s each on 32 vCPUs (AMD EPYC)."]}